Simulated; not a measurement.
{"formula": "CsTlThCl6", "space_group": "P-31c", "property": "spin–orbit splittings at the band edges", "method": {"name": "r²SCAN with spin–orbit coupling", "program": "dft", "known_error": "In our tests on 11 semiconductors with no atom heavier than tellurium, r²SCAN's split-off energies were typically 5% under the measured ones (in Carrier and Wei, arXiv:cond-mat/0403409), while its gaps are usually too narrow, and its spin splittings have had only one test against measurement (Sakano et al., arXiv:1205.3005)."}, "notes": ["The bands, and so the gap, were made self-consistent with spin–orbit coupling, with no atom moved.", "The crystal has an inversion, which with time reversal keeps every level twofold, so no band's spins are split.", "The remaining notes are on the crystal's structure and ground state.", "Without spin–orbit coupling, the gap in r²SCAN+rVV10 of a halide of Tl or Pb is typically about 10% too narrow.", "With spin–orbit coupling a gap in r²SCAN+rVV10 is usually too narrow, so it needn't be nearer the real one than the gap without."], "structure": {"cell": {"a": 8.313, "c": 10.666}, "sites": [["Cs", "2c", "1/3", "2/3", 0.25], ["Tl", "2b", 0, 0, 0], ["Th", "2d", "2/3", "1/3", 0.25], ["Cl", "12i", 0.0738, 0.39, 0.6095]], "relaxed_in": "r²SCAN+rVV10", "starting_structure": "a calculated one from the Alexandria database"}, "values": {"r²SCAN_gap_without_the_coupling_eV": 4.3, "r²SCAN_gap_with_the_coupling_eV": 4.1, "valence_top_at": "Γ", "conduction_bottom_at": "Γ", "valence_spin_splitting_meV": 0, "valence_spin_splitting_coefficient_α_eV_Å": 0, "conduction_spin_splitting_meV": 0, "conduction_spin_splitting_coefficient_α_eV_Å": 0}, "ground_state": {"method": "r²SCAN+rVV10", "program": "dft", "energy_above_hull_meV_per_atom": 89, "magnetic_order": "none"}, "notes_on_the_results": {"notes": ["Without the coupling, neither edge is a threefold level that lies clear of the other bands, so no split-off energy is given."]}, "run_times": {"this_property": ["r²SCAN single point, 2 runs (18 atoms): 27 s (3×3×3 k-mesh) and 47 s (81 k-points) on 4 vCPUs (Intel Xeon).", "r²SCAN single point with band energies (18 atoms, 3×3×3 k-mesh, bands at 32 k-points): 16 s on 16 vCPUs (Intel Xeon).", "r²SCAN single point with band energies (18 atoms, 3×3×3 k-mesh, bands at 3 k-points): 16 s on 4 vCPUs (Intel Xeon).", "r²SCAN+SOC single point with band energies (18 atoms, 3×3×3 k-mesh, with a search for the band edges over many further k-points): 28 s on 16 vCPUs (Intel Xeon).", "Together these used 18 vCPU-minutes."]}}